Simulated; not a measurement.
{"formula": "Ba2B2O5", "space_group": "P-1", "property": "elastic stiffness", "method": {"name": "r²SCAN, from the stresses under strains of about 1% with the atoms relaxed, at 0 K", "program": "dft", "known_error": "In our tests of r²SCAN on semiconductors and insulators without moments, the bulk modulus was typically 6% from the measured one (167 crystals), and the shear modulus 4%, mostly too high (57)."}, "notes": ["The constants are the independent ones, in Voigt's notation, with x along a and y in the plane of a and b.", "The first three moduli are a polycrystal's, as Hill's means of Reuss's and Voigt's bounds, and they give the sound speeds and the Debye temperature. The hydrostatic bulk modulus is a single crystal's, in the limit of zero pressure. The minimum conductivity is Cahill's estimate of what vibrations alone would carry in the same solid fully disordered, at high temperature, and isn't the crystal's.", "An elastically stable crystal can still have unstable vibrations.", "The remaining notes are on the crystal's structure and ground state.", "The gap in r²SCAN is typically 20 to 30% too narrow, by our tests."], "caution": "Some of these results are doubtful; see the notes after them.", "values": {"bulk_modulus_GPa": 51.3, "shear_modulus_GPa": 18.0, "young_modulus_GPa": 48.3, "poisson_ratio": 0.34, "elastically_stable": true, "elastic_constants_GPa": {"C11": 103, "C12": 54.0, "C13": 65.2, "C22": 65.9, "C23": 42.6, "C33": 101, "C44": 25.4, "C55": 31.0, "C66": 28.0, "C14": 1.5, "C15": 2.2, "C16": 10.3, "C24": -5.2, "C25": -0.6, "C26": 19.8, "C34": -25.8, "C35": 7.7, "C36": 6.3, "C45": 6.4, "C46": 6.1, "C56": 4.4}, "density_g_per_cm3": 4.4, "hydrostatic_bulk_modulus_GPa": 36.6, "bulk_modulus_bounds_GPa": [36.6, 65.9], "shear_modulus_bounds_GPa": [11.9, 24.1], "universal_anisotropy_index": 5.9, "bulk_over_shear_modulus": 2.85, "young_moduli_along_x_y_z_GPa": [28.4, 26.2, 24.4], "linear_compressibilities_along_x_y_z_per_TPa": [-9.71, 20.7, 16.2], "longitudinal_sound_speed_km_per_s": 4.13, "transverse_sound_speed_km_per_s": 2.02, "mean_sound_speed_km_per_s": 2.27, "debye_temperature_K": 269, "minimum_lattice_thermal_conductivity_W_per_m_K": 0.72}, "structure": {"cell": {"a": 4.341, "b": 6.446, "c": 10.413, "alpha": 77.23, "beta": 88.77, "gamma": 86.83}, "sites": [["Ba", "2i", 0.2163, 0.1831, 0.0754], ["Ba", "2i", 0.2611, 0.7221, 0.5905], ["B", "2i", 0.3088, 0.6259, 0.2064], ["B", "2i", 0.3343, 0.1422, 0.6822], ["O", "2i", 0.1973, 0.4285, 0.2444], ["O", "2i", 0.2271, 0.1572, 0.5583], ["O", "2i", 0.285, 0.9764, 0.7841], ["O", "2i", 0.2873, 0.7509, 0.0836], ["O", "2i", 0.4715, 0.6894, 0.3088]], "relaxed_in": "r²SCAN", "starting_structure": "a calculated one from the Materials Project"}, "ground_state": {"method": "r²SCAN", "program": "dft", "energy_above_hull_meV_per_atom": 9, "magnetic_order": "none"}, "notes_on_the_results": {"notes": ["The crystal is so anisotropic that its polycrystal's moduli are only a rough guide."]}, "run_times": {"this_property": ["r²SCAN relaxation in a fixed cell for the elastic constants, 13 runs (18 atoms, 80 k-points): from 14 s to 27 s (both of those: 6 steps) on 16 vCPUs (AMD EPYC), summing to 4.2 min."]}}